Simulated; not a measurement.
{"formula": "Ga4SnS7", "space_group": "Pc", "property": "point defect", "of": {"defect": "Sn on Ga's site", "site": ["Ga", "2a", 0, 0.0605, 0]}, "method": {"name": "r²SCAN supercell at one k-point, searched from several starting structures in PBEsol, corrected for its size, and set against HSE06's band edges", "program": "VASP 6.6.1, with our DFT code for the band edges and the permittivity, and pydefect 0.10.1 for the correction"}, "notes": ["Only the nearest neighbours are listed, so longer bonds may be left out.", "The remaining notes are on the crystal's structure and ground state.", "The gap in r²SCAN is typically 20 to 30% too narrow, by our tests."], "caution": "Some of these results are doubtful; see the notes after them.", "structure": {"cell": {"a": 7.31, "b": 6.42, "c": 12.515, "beta": 106.36}, "sites": [["Ga", "2a", 0, 0.0605, 0], ["Ga", "2a", 0.2491, 0.4251, 0.508], ["Ga", "2a", 0.3703, 0.2469, 0.2424], ["Ga", "2a", 0.5044, 0.0726, 0.0022], ["Sn", "2a", 0.8489, 0.3677, 0.1984], ["S", "2a", 0.0916, 0.0642, 0.1915], ["S", "2a", 0.2163, 0.2435, 0.9294], ["S", "2a", 0.3629, 0.4198, 0.6924], ["S", "2a", 0.4771, 0.2628, 0.4367], ["S", "2a", 0.6029, 0.0608, 0.1935], ["S", "2a", 0.7325, 0.2586, 0.9565], ["S", "2a", 0.9626, 0.2702, 0.4358]], "relaxed_in": "r²SCAN", "starting_structure": "a measured one from the Crystallography Open Database"}, "values": {"stable_charges": null, "transition_levels": null, "formation_energy_with_fermi_level_at_valence_band_top_eV": null, "formation_energy_with_fermi_level_in_mid_gap_eV": null}, "ground_state": {"method": "r²SCAN", "program": "our DFT code", "energy_above_hull_meV_per_atom": 0, "magnetic_order": "none"}, "notes_on_the_results": {"notes": ["Charges from +1 to −3 were calculated, in a supercell of 48 atoms whose images lie 9.7 Å apart. There, at one mean-value k-point, away from Γ, VASP relaxed 22 defect structures with PBEsol, and then, with r²SCAN, the best at each charge that the defect held. A relaxation stops, often at its first step in the second functional, once it is predicted to gain under 4 meV more in the first or 8 meV in the second, and that gain is counted. One that runs out of steps may have up to 50 meV left. The size correction (after Kumagai and Oba) uses a static permittivity of 8 to 21 by axis. Of three sites it is on the one that is lowest at a charge of +1, by 0.02 and 0.14 eV in PBEsol. Its other charges were started only there, and on another site its levels may differ. Of the four sites that Ga has, only three were calculated.", "The band edges are HSE06's, by our DFT code, 3.2 eV apart. Aligned by the mean electrostatic potential, HSE06's valence-band top lies 0.30 eV below r²SCAN's, and its conduction-band bottom 0.25 eV above r²SCAN's, whose gap is 2.69 eV with the supercell's settings. These values leave out spin–orbit coupling, which hardly changes the ground state's gap. Unless it is said below, a deep level stays put while those edges move, so its depth changes by that edge's shift.", "The defect's levels aren't settled, since at a charge of −3 the whole cell rearranged. Started from the same rearrangement, the perfect supercell gains nothing that matters in PBEsol, so the rearrangement is the defect's own, and reaches too far for this cell.", "The study goes on without counting those runs of the defect, so none of the numbers below is settled. As the Fermi level rises through the gap, the defect's charge goes from +1 to −1, then −3. (+1/−1) lies 1.88 eV above the valence-band top and 1.36 eV below the conduction-band bottom. It takes more than one electron at once (negative U), and there the charge 0 lies 0.19 eV higher. (−1/−3) lies 2.94 eV above the valence-band top and 0.30 eV below the conduction-band bottom. It takes more than one electron at once (negative U), and there the charge −2 lies 0.25 eV higher. A missing state could only deepen the donor level.", "At a charge of +1, it has 4 S at 2.39 to 2.45 Å, where Ga had 4 S at 2.26 to 2.33 Å. At a charge of −1, it has 4 S at 2.62 to 2.78 Å, where Ga had 4 S at 2.26 to 2.33 Å, and lies 0.6 Å off the site, and one Sn atom has moved 1.1 Å off its site. At a charge of −3, it has 4 S at 2.74 to 2.85 Å and 1 Ga at 2.81 Å, where Ga had 4 S at 2.26 to 2.33 Å, and lies 0.7 Å off the site, and one S atom has moved 1.4 Å away from the defect's site.", "Formation energy, not settled: 0.82 eV with the Fermi level in mid-gap (−0.81 eV at the valence-band top and −0.89 eV at the conduction-band bottom), under the conditions of growth that favour the defect most, with chemical potentials, counted from the elements at 0 K, of −0.54 eV for Sn and −1.38 eV for Ga, in equilibrium with solid Ga₂Sn₂S₅ from the Materials Project and solid SnS₂ from the Materials Project. Under the conditions that favour it least, it costs 0.48 eV more. Where the energy is below zero, the defect would form until it had moved the Fermi level.", "At a charge of −1 the defect can capture a hole from the valence-band top, which frees 1.69 eV. Its luminescence isn't settled, since its levels aren't, so these numbers are only for information. The atoms then move, by 18.7 amu^½ Å in mass-weighted distance, and give 0.77 eV to phonons, so the emission peaks at 0.92 eV. Of that relaxation, 0.16 eV is the correction for the cell's size, mostly for the ions' polarisation beyond it. The motion and its forces are only those within the cell. By the forces that set off that motion, the phonons' mean energy is 20 meV, and so the Huang–Rhys factor is 39. That makes the band 0.29 eV wide at half its height in the cold, and 0.48 eV at 300 K. The two states' parabolas cross 0.27 eV up, which is the classical barrier to capture without light. Any error in HSE06's gap passes into these energies. This capture is at the level (0/−1), 1.69 eV above the valence-band top and 1.55 eV below the conduction-band bottom. That isn't among the levels above, since the state at a charge of 0 misses being stable by 0.19 eV where it comes nearest. In that state, with one unpaired electron and 90% of the atoms' spin on one Sn and four S, it has 4 S at 2.50 to 2.60 Å, where Ga had 4 S at 2.26 to 2.33 Å.", "At a charge of −1, −2 and −3 at least one starting structure didn't settle, or rearranged the whole cell, and is left out.", "These further numbers aren't settled. Another state at a charge of −3 isn't counted, since the whole cell rearranged. If it is counted, then by r²SCAN's own states, at +1, 0, −1, −2 and −3, (−1/−3) lies 0.50 eV below the conduction-band bottom."], "on_the_method": {"known_error": "This sort of defect wasn't checked systematically, but donors' levels deeper than 0.1 eV were 0.4 eV from measured ones on average, and anion vacancies' 0.6 eV; formation energies were 0.5 eV off for Schottky and Frenkel pairs, nearly all in halides, and a like calculation of neutral oxygen vacancies was 0.8 eV off."}}, "run_times": {"this_property": ["Our DFT code, r²SCAN single point (24 atoms, 24 k-points): 23 s on 4 vCPUs (AMD EPYC).", "Our DFT code, HSE06 single point with band energies (24 atoms, 24 k-points, bands at 2 k-points): 3.1 min on 32 vCPUs (AMD EPYC).", "Our DFT code, r²SCAN single point with band energies (24 atoms, 36 k-points, bands at 4 k-points): 13 s on 16 vCPUs (AMD EPYC).", "Our DFT code, r²SCAN DFPT Γ-point phonons, permittivity and Born charges with their ground state (24 atoms, 36 k-points, further k-points of its own for the field's response): 2.8 min on 16 vCPUs (AMD EPYC).", "pydefect, finite-size charge corrections, 25 runs: 2 to 3 s each on 4 vCPUs, summing to 63 s.", "Its runs, timed or not, include those on the perfect crystal, and any on an element, but not those behind its hull of competing phases."]}}